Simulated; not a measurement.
{"material": "ZrO2 with Y on 12.5% of the cation sites and compensating vacancies on 3.12% of the O sites, with the dopants in quasi-random arrangement 3, stress-free", "wanted": "its permittivity, stiffness and piezoelectric constants", "series": ["ZrO2 with 4 Y on cation sites and 2 anion vacancies, in a cell of 32 formula units, stress-free: the dopants' arrangement changes", "ZrO2 with 4 X on cation sites and 2 anion vacancies, in a cell of 32 formula units, with the dopants in quasi-random arrangement 3, stress-free: the element X changes", "ZrO2 with 2n Y on cation sites and n anion vacancies, in a cell of 32 formula units, with the dopants in quasi-random arrangement 3, stress-free: the number n changes"], "method": "Plane-wave PAW DFT in our DFT code, at 0 K, in a neutral periodic cell of 32 formula units, Zr28Y4O62, with a smooth cutoff centred at 570 eV (510 in HSE06). Structures were searched with the learned potential PET-MAD, and relaxed on the forces of r²SCAN+rVV10. The cations are in one fixed quasi-random arrangement. Vacancies and guest anions are on the lowest sites that a search of each stress-free phase found. The search for the tetragonal phase leans against forms in which Hf and Zr lose their eighth bond, so such a form can lie lower. The cell's edges are relaxed and its angles held, but for the monoclinic one. Values in r²SCAN, PBEsol, LDA and HSE06 are each relaxed again in that functional, on its own lattice. Gaps are between the last filled and the first empty level on four k-points that include Γ, after a search for lower electronic states. Optical permittivities and Born charges are by perturbation theory, on k-points that our DFT code refines. The ions' harmonic response, the stiffness and the Berry phases are by finite differences on the k-point (¼, ¼, ¼), and in HSE06 on those four points.", "definitions": "Permittivities are relative and at fixed strain, stiffnesses are at fixed field, and piezoelectric constants are the proper ones. All are those of one domain, with no part from moving walls, hopping defects or a change of phase. Axes 1, 2 and 3 are x, y and z, which lie along or near each cell's a, b and c. In the polar phase a is the long axis, and c points along the polarisation as counted from the fluorite structure. The tetragonal phase has a cell like the fluorite's, and its fourfold axis is that of its largest shift, which is usually a. d33f is along c, with the plane across it clamped. A mean is a third of the trace. The effective polar frequency is that at which one vibration with all the Born charges' strength would give the ions' part of the permittivity. The shifts are means along axis 3, for a field or a strain along it, and linearity is tested only there. Coordinations are Hoppe's effective ones.", "known_errors": ["Mean errors of r²SCAN+rVV10 against measurements at room temperature, with marks that were set beforehand: monoclinic and polar fluorites' static permittivity, 17% on 4 values (mark 25%); bulk yttria-stabilised zirconia's static permittivity, 21% on 4 values (mark 20%) and 44% on 1 change with doping, which misses; doped tetragonal and cubic films' static permittivity, 41% on 6 values (mark 25%), which misses; yttria-stabilised zirconia's optical permittivity, 9% on 1 value (mark 10%).", "For HfO2 and its alloys alone, the sizes were off by these amounts: static permittivity −31 to +145% (8 values).", "For ZrO2 and its alloys alone, the sizes were off by these amounts: static permittivity −11 to +27% (6 values); optical permittivity +9% (1 value).", "Laboratories differ by up to about half on these permittivities. Stiffnesses, piezoelectric constants, strained films and uncompensated vacancies weren't checked against measurements.", "Against denser k-meshes, in one or two doped cells, the semilocal permittivities, stiffnesses and e33 moved by 0.2% at most, and the shears' e by under 2%, but the one k-point splits tetragonal HfO2's two equal principal values by up to 6%.", "In 16 polar cells VASP, along our DFT code's patterns of shifts, differed on average by 2.9% in the ions' part of ε33, 3.7% in e33 and 0.6% in C33.", "In 3 doped hafnias, the standard deviation between two or three quasi-random arrangements was 0 to 2% in the monoclinic phase's mean static permittivity, 1 to 5% in the polar one's, 18 to 39% in the tetragonal one's and 7 to 43% in e33.", "In 5 doped zirconias, the standard deviation between two or three quasi-random arrangements was 0 to 1% in the monoclinic phase's mean static permittivity, 1 to 10% in the polar one's, 2 to 7% in the tetragonal one's and 3 to 32% in e33."], "phases": {"polar orthorhombic (Pca2₁)": {"mean_static_permittivity": {"r²SCAN+rVV10": 25.6, "r²SCAN": 26.2, "PBEsol": 27.1, "LDA": 26.1, "HSE06": 25.3}, "static_permittivity_11_22_33": {"r²SCAN+rVV10": [21.8, 25.6, 29.3], "r²SCAN": [22.3, 26.6, 29.7], "PBEsol": [23.2, 27.5, 30.6], "LDA": [22.2, 25.7, 30.5], "HSE06": [21.6, 25.6, 28.6]}, "mean_optical_permittivity": {"r²SCAN+rVV10": 4.87, "r²SCAN": 4.85, "PBEsol": 5.31, "LDA": 5.3, "HSE06": 4.52}, "e33_C_per_m2": {"r²SCAN+rVV10": -1.08, "r²SCAN": -0.95, "PBEsol": -0.99, "LDA": -0.99, "HSE06": -0.87}, "e31_C_per_m2": {"r²SCAN+rVV10": -0.48, "r²SCAN": -0.77, "PBEsol": -0.34, "LDA": 0.31, "HSE06": -0.82}, "e32_C_per_m2": {"r²SCAN+rVV10": -1.38, "r²SCAN": -1.35, "PBEsol": -1.27, "LDA": -1.2, "HSE06": -1.28}, "e15_C_per_m2": {"r²SCAN+rVV10": 0.01, "r²SCAN": -0.08, "PBEsol": -0.01, "LDA": 0.2, "HSE06": -0.11}, "e24_C_per_m2": {"r²SCAN+rVV10": 0.67, "r²SCAN": 0.65, "PBEsol": 0.71, "LDA": 0.75, "HSE06": 0.59}, "d33_pm_per_V": {"r²SCAN+rVV10": -2.0, "r²SCAN": -1.4, "PBEsol": -2.0, "LDA": -2.4, "HSE06": -1.1}, "d31_pm_per_V": {"r²SCAN+rVV10": 0.6, "r²SCAN": -0.7, "PBEsol": 1.0, "LDA": 3.6, "HSE06": -1.2}, "d32_pm_per_V": {"r²SCAN+rVV10": -3.3, "r²SCAN": -3.0, "PBEsol": -3.3, "LDA": -3.9, "HSE06": -2.6}, "d15_pm_per_V": {"r²SCAN+rVV10": 0.3, "r²SCAN": -1.3, "PBEsol": 0.0, "LDA": 3.6, "HSE06": -1.8}, "d24_pm_per_V": {"r²SCAN+rVV10": 9.2, "r²SCAN": 9.2, "PBEsol": 10.5, "LDA": 10.4, "HSE06": 8.1}, "d33f_pm_per_V": {"r²SCAN+rVV10": -3.0, "r²SCAN": -2.64, "PBEsol": -2.85, "LDA": -2.67, "HSE06": -2.34}, "C11_C22_C33_GPa": {"r²SCAN+rVV10": [337, 368, 363], "r²SCAN": [324, 364, 363], "PBEsol": [323, 356, 351], "LDA": [346, 379, 367], "HSE06": [323, 376, 375]}, "C23_C13_C12_GPa": {"r²SCAN+rVV10": [125, 107, 139], "r²SCAN": [123, 101, 130], "PBEsol": [123, 106, 136], "LDA": [133, 117, 153], "HSE06": [126, 98, 128]}, "C44_C55_C66_GPa": {"r²SCAN+rVV10": [73, 63, 95], "r²SCAN": [71, 60, 92], "PBEsol": [67, 60, 90], "LDA": [72, 63, 96], "HSE06": [73, 59, 92]}, "Hill_bulk_and_shear_moduli_GPa": {"r²SCAN+rVV10": [200, 90], "r²SCAN": [195, 88], "PBEsol": [195, 85], "LDA": [210, 89], "HSE06": [196, 89]}, "gap_eV": {"r²SCAN+rVV10": 4.02, "r²SCAN": 4.05, "PBEsol": 3.56, "LDA": 3.54, "HSE06": 5.17}, "lattice_constants_A": {"r²SCAN+rVV10": [5.267, 5.109, 5.133], "r²SCAN": [5.283, 5.12, 5.147], "PBEsol": [5.253, 5.098, 5.12], "LDA": [5.204, 5.063, 5.08], "HSE06": [5.266, 5.106, 5.132]}, "what_explains_them_in_r²SCAN+rVV10": {"volume_per_cation_site_A3": 34.53, "density_g_per_cm3": 5.863, "by_element": {"Y": {"coordination": 6.9, "bond_A": 2.292, "bader_charge_e": 2.25, "mean_born_charge_e": 3.98, "shift_against_O_pm_per_MV_per_cm": 1.06, "shift_against_O_pm_per_percent_of_strain": -1.13}, "Zr": {"coordination": 6.5, "bond_A": 2.138, "bader_charge_e": 2.68, "mean_born_charge_e": 5.3, "shift_against_O_pm_per_MV_per_cm": 1.08, "shift_against_O_pm_per_percent_of_strain": -0.82}, "O": {"coordination": 3.3, "bond_A": 2.151, "bader_charge_e": -1.36, "mean_born_charge_e": -2.65}}, "largest_shear_stress_that_the_held_shape_leaves_GPa": 1.4, "anions'_mean_polar_shift_A": 0.23, "vacancies'_and_guest_anions'_sites": [{"what": "anion vacancy", "bonded_sites": ["Zr", "Zr", "Zr"], "nearest_dopant_A": 3.5, "nearest_vacancy_A": 3.0}, {"what": "anion vacancy", "bonded_sites": ["Zr", "Zr", "Zr"], "nearest_dopant_A": 4.2, "nearest_vacancy_A": 3.0}], "effective_polar_frequency_per_cm": 289, "ions'_part_of_the_permittivity_33": {"linear": 24.5, "between fields of ±1 MV/cm": 24.5}, "with_the_ions_clamped": {"e33_C_per_m2": 0.5, "C33_GPa": 410}, "ions'_part_of_e33_C_per_m2": {"linear": -1.58, "between strains of ±0.5%": -1.58}}}, "tetragonal (P4₂/nmc)": {"mean_static_permittivity": {"r²SCAN+rVV10": 34.1, "r²SCAN": 41.7, "PBEsol": 36.1, "LDA": 31.9, "HSE06": 40.2}, "static_permittivity's_principal_values": {"r²SCAN+rVV10": [27.4, 31.2, 43.8], "r²SCAN": [26.7, 32.6, 65.9], "PBEsol": [30.4, 33.7, 44.1], "LDA": [27.1, 34.2, 34.4], "HSE06": [26.3, 31.2, 63.0]}, "mean_optical_permittivity": {"r²SCAN+rVV10": 4.94, "r²SCAN": 4.91, "PBEsol": 5.39, "LDA": 5.4, "HSE06": 4.58}, "Hill_bulk_and_shear_moduli_GPa": {"r²SCAN+rVV10": [188, 72]}, "gap_eV": {"r²SCAN+rVV10": 4.46, "r²SCAN": 4.45, "PBEsol": 3.93, "LDA": 4.04, "HSE06": 5.61}, "lattice_constants_A": {"r²SCAN+rVV10": [5.131, 5.131, 5.149], "r²SCAN": [5.144, 5.143, 5.169], "PBEsol": [5.117, 5.117, 5.131], "LDA": [5.072, 5.072, 5.082], "HSE06": [5.126, 5.126, 5.148]}, "share_of_Hf_and_Zr_with_eight_bonds_of_those_that_vacancies_allow": {"r²SCAN+rVV10": 0.86, "r²SCAN": 0.86, "PBEsol": 0.86, "LDA": 0.95, "HSE06": 0.86}, "what_explains_them_in_r²SCAN+rVV10": {"volume_per_cation_site_A3": 33.89, "density_g_per_cm3": 5.974, "by_element": {"Y": {"coordination": 7.9, "bond_A": 2.339, "bader_charge_e": 2.27, "mean_born_charge_e": 4.0, "shift_against_O_pm_per_MV_per_cm": 0.56}, "Zr": {"coordination": 6.7, "bond_A": 2.153, "bader_charge_e": 2.69, "mean_born_charge_e": 5.39, "shift_against_O_pm_per_MV_per_cm": 0.95}, "O": {"coordination": 3.5, "bond_A": 2.171, "bader_charge_e": -1.36, "mean_born_charge_e": -2.69}}, "largest_shear_stress_that_the_held_shape_leaves_GPa": 0.4, "anions'_mean_tetragonal_shift_along_a_b_c_A": [0.08, 0.08, 0.14], "vacancies'_and_guest_anions'_sites": [{"what": "anion vacancy", "bonded_sites": ["Zr", "Zr", "Zr", "Zr"], "nearest_dopant_A": 4.0, "nearest_vacancy_A": 6.3}, {"what": "anion vacancy", "bonded_sites": ["Zr", "Zr", "Zr", "Zr"], "nearest_dopant_A": 4.0, "nearest_vacancy_A": 6.3}], "effective_polar_frequency_per_cm": 246, "ions'_part_of_the_permittivity_33": {"linear": 22.5, "between fields of ±1 MV/cm": 22.8}}}, "monoclinic (P2₁/c)": {"mean_static_permittivity": {"r²SCAN+rVV10": 19.0, "r²SCAN": 19.4, "PBEsol": 19.8, "LDA": 18.6, "HSE06": 18.7}, "static_permittivity's_principal_values": {"r²SCAN+rVV10": [16.1, 19.7, 21.2], "r²SCAN": [16.5, 20.1, 21.6], "PBEsol": [16.8, 20.5, 22.1], "LDA": [15.8, 19.3, 20.8], "HSE06": [16.2, 19.3, 20.7]}, "mean_optical_permittivity": {"r²SCAN+rVV10": 4.7, "r²SCAN": 4.67, "PBEsol": 5.09, "LDA": 5.09, "HSE06": 4.35}, "Hill_bulk_and_shear_moduli_GPa": {"r²SCAN+rVV10": [184, 82]}, "gap_eV": {"r²SCAN+rVV10": 4.03, "r²SCAN": 4.11, "PBEsol": 3.62, "LDA": 3.56, "HSE06": 5.25}, "lattice_constants_A": {"r²SCAN+rVV10": [5.342, 5.189, 5.232], "r²SCAN": [5.365, 5.207, 5.235], "PBEsol": [5.332, 5.183, 5.22], "LDA": [5.283, 5.142, 5.185], "HSE06": [5.352, 5.201, 5.214]}, "what_explains_them_in_r²SCAN+rVV10": {"angles_deg": [90.0, 90.0, 99.0], "volume_per_cation_site_A3": 35.81, "density_g_per_cm3": 5.654, "by_element": {"Y": {"coordination": 6.3, "bond_A": 2.246, "bader_charge_e": 2.23, "mean_born_charge_e": 3.92, "shift_against_O_pm_per_MV_per_cm": 0.53}, "Zr": {"coordination": 6.5, "bond_A": 2.138, "bader_charge_e": 2.67, "mean_born_charge_e": 5.22, "shift_against_O_pm_per_MV_per_cm": 0.58}, "O": {"coordination": 3.4, "bond_A": 2.148, "bader_charge_e": -1.35, "mean_born_charge_e": -2.61}}, "largest_shear_stress_that_the_held_shape_leaves_GPa": 0.4, "vacancies'_and_guest_anions'_sites": [{"what": "anion vacancy", "bonded_sites": ["Y", "Y", "Zr"], "nearest_dopant_A": 2.1, "nearest_vacancy_A": 5.7}, {"what": "anion vacancy", "bonded_sites": ["Zr", "Zr", "Zr"], "nearest_dopant_A": 3.8, "nearest_vacancy_A": 5.7}], "effective_polar_frequency_per_cm": 341, "ions'_part_of_the_permittivity_33": {"linear": 14.9, "between fields of ±1 MV/cm": 14.9}}}}, "changes": {"from": "ZrO2 with Y on 12.5% of the cation sites and compensating vacancies on 3.12% of the O sites, stress-free", "the polar phase's mean static permittivity": {"r²SCAN+rVV10": -0.2, "r²SCAN": 0.1, "PBEsol": 0.3, "LDA": -2.1, "HSE06": 0.3, "methods_agree_on_the_sign": "too close to tell"}, "the polar phase's e33, in C/m²": {"r²SCAN+rVV10": -0.06, "r²SCAN": -0.11, "PBEsol": -0.02, "LDA": -0.03, "HSE06": -0.14, "methods_agree_on_the_sign": "yes"}, "the polar phase's d33 with its plane clamped, in pm/V": {"r²SCAN+rVV10": -0.3, "r²SCAN": -0.42, "PBEsol": -0.19, "LDA": -0.21, "HSE06": -0.45, "methods_agree_on_the_sign": "yes"}, "the tetragonal phase's mean static permittivity": {"r²SCAN+rVV10": -0.7, "r²SCAN": 6.3, "PBEsol": -2.7, "LDA": -0.3, "HSE06": 6.4, "methods_agree_on_the_sign": "no"}, "the monoclinic phase's mean static permittivity": {"r²SCAN+rVV10": -0.3, "r²SCAN": -0.4, "PBEsol": -0.4, "LDA": -0.4, "HSE06": -0.3, "methods_agree_on_the_sign": "yes"}}, "r²SCAN+rVV10_structure_of_the_polar_phase": {"cell_A": [[10.534, 0.0, 0.0], [0.0, 10.218, 0.0], [0.0, 0.0, 10.266]], "fractional_positions": {"Y": "0.9939 0.9958 0.9977; 0.7374 0.7604 0.4913; 0.7617 0.4916 0.7492; 0.2525 0.9974 0.2452", "Zr": "0.9904 0.9821 0.5013; 0.0156 0.7549 0.7519; 0.0118 0.7581 0.2411; 0.9846 0.4947 0.0010; 0.9820 0.4909 0.5029; 0.0083 0.2659 0.7658; 0.0205 0.2779 0.2523; 0.7653 0.9874 0.7471; 0.7446 0.9913 0.2334; 0.7345 0.7547 0.9969; 0.7645 0.4943 0.2512; 0.7341 0.2571 0.0059; 0.7350 0.2566 0.5035; 0.4847 0.9882 0.9982; 0.4787 0.9875 0.5027; 0.5182 0.7582 0.7508; 0.5086 0.7577 0.2476; 0.4859 0.4905 0.9979; 0.4883 0.4922 0.5046; 0.5170 0.2531 0.7505; 0.5182 0.2587 0.2550; 0.2652 0.9870 0.7577; 0.2369 0.7536 0.9989; 0.2353 0.7554 0.4981; 0.2663 0.4890 0.7491; 0.2695 0.4983 0.2510; 0.2401 0.2588 0.0037; 0.2504 0.2608 0.4963", "O": "0.8642 0.8573 0.8711; 0.8887 0.8539 0.6243; 0.8685 0.9021 0.3650; 0.8737 0.8516 0.1248; 0.9371 0.5934 0.8289; 0.8228 0.5785 0.5593; 0.9318 0.5941 0.3234; 0.8150 0.5875 0.0694; 0.8720 0.3470 0.8854; 0.8912 0.3464 0.6256; 0.8694 0.3512 0.3761; 0.8885 0.3635 0.1300; 0.9323 0.0912 0.8032; 0.8364 0.0957 0.5619; 0.8364 0.1105 0.0997; 0.6173 0.8975 0.8723; 0.6282 0.8982 0.6242; 0.6026 0.9009 0.3651; 0.6288 0.8868 0.1172; 0.6777 0.6669 0.8249; 0.5659 0.6537 0.5779; 0.6812 0.6633 0.3027; 0.5628 0.6565 0.0665; 0.6108 0.3814 0.8810; 0.6293 0.3831 0.6225; 0.6183 0.3945 0.3749; 0.6368 0.3898 0.1269; 0.6843 0.1526 0.8317; 0.5715 0.1504 0.5767; 0.6862 0.1572 0.3296; 0.5819 0.1424 0.0923; 0.3700 0.8520 0.8757; 0.3790 0.8559 0.6269; 0.3641 0.8548 0.3786; 0.3832 0.8569 0.1223; 0.4323 0.5849 0.8187; 0.3145 0.5843 0.5694; 0.4345 0.5918 0.3243; 0.3179 0.5871 0.0720; 0.3631 0.3518 0.8732; 0.3876 0.3541 0.6244; 0.3682 0.3624 0.3743; 0.3894 0.3539 0.1257; 0.4307 0.0882 0.8205; 0.3048 0.0950 0.5852; 0.4093 0.1158 0.3453; 0.3315 0.0973 0.0632; 0.1236 0.8821 0.8685; 0.1331 0.8984 0.6212; 0.1069 0.8783 0.3750; 0.1330 0.8770 0.1202; 0.1855 0.6517 0.8228; 0.0722 0.6505 0.5793; 0.1835 0.6568 0.3217; 0.0698 0.6522 0.0748; 0.1182 0.3939 0.8791; 0.1364 0.3610 0.6268; 0.1275 0.3957 0.3733; 0.1349 0.3925 0.1270; 0.1685 0.1476 0.8438; 0.0916 0.1447 0.4121; 0.1010 0.1445 0.1327"}}, "run_times": ["one phase's search with PET-MAD, and its r²SCAN+rVV10 relaxations in our DFT code, 3 runs (94 atoms): 1,183 to 1,449 s each on 4 vCPUs (AMD EPYC).", "one phase's search with PET-MAD, and its r²SCAN+rVV10 relaxations in our DFT code, 3 runs (94 atoms): 3,064 to 4,341 s each on 8 vCPUs (AMD EPYC).", "r²SCAN+rVV10 relaxations and responses to fields and strains, for 3 phases, in our DFT code (94 atoms): 2,541 s on 16 vCPUs (Intel Xeon).", "the phases relaxed again in r²SCAN, in our DFT code, with steps from PET-MAD (94 atoms): 203 s on 8 vCPUs (AMD EPYC).", "r²SCAN relaxations and responses to fields and strains, for 3 phases, in our DFT code (94 atoms): 1,519 s on 16 vCPUs (AMD EPYC).", "the phases relaxed again in PBEsol, in our DFT code, with steps from PET-MAD (94 atoms): 157 s on 8 vCPUs (AMD EPYC).", "PBEsol relaxations and responses to fields and strains, for 3 phases, in our DFT code (94 atoms): 1,083 s on 16 vCPUs (AMD EPYC).", "the phases relaxed again in LDA, in our DFT code, with steps from PET-MAD (94 atoms): 199 s on 8 vCPUs (AMD EPYC).", "LDA relaxations and responses to fields and strains, for 3 phases, in our DFT code (94 atoms): 1,423 s on 16 vCPUs (AMD EPYC).", "HSE06 relaxations and responses to fields and strains, for 3 phases, in our DFT code (94 atoms): 303 s on one H200."]}